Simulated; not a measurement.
{"title": "Selective deposition: a molecule's loss from a full layer of BuPO₃H₂ [butylphosphonic acid] on hydroxylated monoclinic ZrO₂(-111), with 4.5 bridging OH per nm², by heat", "notation": "A star marks what is bound to the surface. Where an atom or a bond is called the face's, it may be the layer's.", "scope": "Only a few sorts of loss were searched, and “the by-product” is whatever leaves the layer. The molecule's going back as it came isn't among them. A step that takes a proton of the face's was tried only for a molecule with one nearby. No other isomer of what leaves was searched.", "series": [{"series": "Selective deposition: a molecule's loss from a layer of BuPO₃H₂ [butylphosphonic acid] on each surface, by heat", "what_changes": "the surface"}, {"series": "Selective deposition: a molecule's loss from a layer of each inhibitor on hydroxylated monoclinic ZrO₂(-111), with 4.5 bridging OH per nm², by heat", "what_changes": "the inhibitor"}], "method": {"slab": "The slab was cut from the bulk crystal, with 3 trilayers, of which the lowest is held. Water was split on it, at places that were sought with the learned potential PET-MAD and ranked in r²SCAN+rVV10. Its back has the same ending, which is held too. It carries a layer of PC₄H₁₀O₃ from BuPO₃H₂, held by O–Zr bonds, in place of some of the face's OH (BuPO₃H₂ + OH* → PC₄H₁₀O₃* + H₂O), with 6 in the cell, or 4.5 per nm². Learned potentials proposed that packing, and it's full by our own criterion. For each sort of loss up to three molecules were tried, from the half that the potential finds better held (or the nearest pairs, for a disulfide), and the easiest is given. A weaker one may go sooner, and the last ones later. For this record DFT relaxed all but the 45 held atoms of the slab's 222 (Zr₃₆P₆C₂₄H₆₆O₉₀), in a periodic cell of 11.97 by 12.18 Å at 114° (1.33 nm²) that is 32.5 Å high.", "dft": "Plane-wave PAW DFT, with a cutoff of 540 eV (around which the plane waves fade out), the Γ point alone, Gaussian smearing of 0.01 eV and a dipole correction. Each gas is one molecule in a box, at the same cutoff. Structures were converged on r²SCAN+rVV10's own forces, to 0.03 eV/Å unless a doubt says otherwise, by our optimiser, in which a learned potential only chooses the next point. Each energy is then a single point with a search for lower electronic states, magnetic ones included. The values in HSE06-D3(BJ), optB88-vdW, rev-vdW-DF2 and ωB97M-V are such single points on r²SCAN+rVV10's structures, and not those methods' own minima or saddles.", "search_for_reactions": "The sorts of reaction were chosen by rule, from the molecule's groups and the face's sites. Each was searched with the potential PET-MAD (PET-MAD-S 1.6, learned from r²SCAN without spin), with D3(BJ) added, from many conformers at a few sites of each kind, by climbing from half-made bonds and by driving them. DFT followed the likeliest paths of the likeliest sorts, going by their tops and by how firmly their products are held. A product is its own path's, where one was joined, and a lower one may lie at another site. No barrier was searched for between the layer and a path's own start. A lower path, or another reaction altogether, may exist.", "warnings": "The optimiser's points go through the program's interface for dynamics, which can warn of a trajectory's energy whenever the search jumps to an unrelated structure. A real change of electronic state at a given structure shows against its single point, and is then listed as a doubt.", "states": "All of these are r²SCAN+rVV10's, unless a key names another method. An atom's number is its place in the cell, and a bonded neighbour is any atom within about 1.3 times the sum of the covalent radii, which at a saddle can be a mere contact. A slab's gap and edges are those of the whole thin slab at its k-points, surface states and underside included, so they aren't the material's own. Where a molecule has no bound empty level, its LUMO is a state of its box. The dipole is the whole cell's, and is positive where its positive end is on top. Positions are those of the molecule and the atoms that hold it, with the vacuum along +z."}, "known_errors": ["This method's transition states missed our check against measurements: r²SCAN+rVV10 put 18 of 19, mostly of small molecules on silicon and metals, lower against the gas than experiments do, and was off by 0.38 eV on average (76% of their mean size, or 3.7 decades in a rate at 250 °C), and rev-vdW-DF2 by 0.30 eV (59%). A second check judged r²SCAN+rVV10's mean errors by pass marks that we fixed beforehand. Its measurements are mostly of small molecules, and its desorptions mostly of weakly bound ones, near 200 K. The 55 free-energy barriers to desorption from metals were 22% off, mostly too high, which passes, but is no better than guessing one value for all (rev-vdW-DF2 was 30% off, mostly too low, and misses). Without Au and Ag r²SCAN+rVV10's error is 32%, which would miss. The 31 on bare oxides and graphite were 18% off, which passes (rev-vdW-DF2 was 29% off, and misses). The 20 prefactors of desorption were 1.5 decades off, mostly too high, which only just passes, but is no better than guessing one value for all. The 16 free-energy barriers to a first reaction on metals were 26% off, mostly too low, which misses (rev-vdW-DF2 was 26% off, mostly too low, and misses). The 14 free-energy barriers to a layer's decomposition on metals were 51% off, mostly too high, which misses, and is no better than guessing one value for all (rev-vdW-DF2 was 50% off, and misses). The worst was four times too high, in a perfect layer that left its fragments no free site, and 3 more layers gave no value. The 10 chances that a precursor reacts at a collision were 4.2 decades off, too high in 8, which misses, and is no better than guessing one value for all (rev-vdW-DF2 was 4.0 decades off, too high in 8, and misses). About half of those references are our estimates from the dose that saturates a face, whereas the calculation is for its best site. The 12 chances that H₂ or CH₄ reacts at a collision with a metal were 1.6 decades off, too high in 12, which passes (rev-vdW-DF2 was 1.0 decades off, too high in 10, and passes). The 43 full layers' densities were 27% off, which misses. On metals the outcome was right for 42 of 43 molecules that react on heating, and 18 of 27 that leave whole, which misses. Another 5 of its slowest cases hadn't ended. No rate was checked for a precursor of Mo, Ru or Hf, on a native oxide, or for any precursor on a layer.", "Outside the rates, energies are electronic ones, extrapolated to no smearing, with no zero-point, thermal or entropy terms and no spin–orbit coupling. They hold for this slab and coverage, and the slab's size wasn't varied for this case.", "The layer is one small, perfect patch, and its neighbours' rearranging adds noise to every energy. A molecule beside a gap, a step or an earlier loss may go much sooner. One that has made further bonds to the face or to its neighbours, which this layer leaves out, may go much later.", "These are calculated steps on ideal slabs, and no forecast of whether or where a film grows, even where the methods agree. A rule that we built on such steps called 22 of 50 published cases of selective deposition rightly (44%), where always saying “no selectivity” gets 25."], "doubts": ["Some of these results are doubtful; see the notes after them."], "reactions": [{"sort": "desorption of a molecule that has taken a proton back", "equation": "BuPO₃H₂* → BuPO₃H₂", "reacting_bonds": {"where_the_product's_search_began": "from its site, for the third molecule that was tried", "bonds_to_break": ["O192–Zr101"]}, "outcome": "No path for this step was found, so the barrier is unknown. The search ended thus: “The path has a hump, at which no saddle was found.” The product is the lowest that a separate search with the potential found, relaxed by DFT.", "values": [{"quantity": "reaction energy with the by-product in the gas, from the surface before it", "eV": {"HSE06-D3(BJ)": 2.39, "rev-vdW-DF2": 1.94, "ωB97M-V": 2.4}}], "states": [{"state": "the surface after the step", "is": "a minimum", "bonded_neighbours_Å": {"Zr101": "O80 1.97, O112 2.08, O95 2.09, O106 2.14, O110 2.17, O90 2.25"}, "bader_charges_e": {"Zr101": 2.65}, "gap_eV": {"r²SCAN+rVV10": 4.34, "HSE06-D3(BJ)": 5.45}, "band_edges_from_the_vacuum_eV": {"r²SCAN+rVV10": {"highest_filled": -6.0, "lowest_empty": -1.66}, "HSE06-D3(BJ)": {"highest_filled": -6.71, "lowest_empty": -1.26}}, "dipole_e_Å": 0.35}, {"state": "the leaving gas", "is": "a molecule of PC₄H₁₁O₃", "bonded_neighbours_Å": {"O192": "P191 1.47"}, "bader_charges_e": {"O192": -1.54}, "homo_lumo_gap_eV": {"r²SCAN+rVV10": 6.8, "HSE06-D3(BJ)": 7.36}}], "positions_Å": {"the surface after the step": "O80 4.56 3.00 12.39; O90 2.46 3.76 13.64; O95 6.56 3.88 14.41; Zr101 4.55 3.30 14.34; O106 4.11 5.33 14.86; O110 5.68 1.46 14.38; O112 3.30 1.81 15.06"}}], "other_sorts_that_were_searched": [{"sort": "loss of its tail with a proton of the face's", "equation": "C₄H₉O₃P* + H* → C₄H₁₀ + O₃P*", "outcome": "The potential ranked it behind those above, so DFT didn't follow it."}], "rates": {"about": "Rates are by transition-state theory, from each named method's energies on r²SCAN+rVV10's structures, with a value for each temperature. The spread is the range of the methods' logarithms. rev-vdW-DF2 and optB88-vdW are close kin, so their agreement shows little. Gases are ideal, with their translation, rigid rotation, symmetry number and spin. Calculated vibrations are r²SCAN+rVV10's harmonic ones, of the whole molecule and of the surface's light atoms that it engages. A small imaginary one counts as real, and any under 50 cm⁻¹ is raised to that. Every site is taken to cover 0.2 nm², to match the calculated one, to ignore its neighbours and to trap each molecule that strikes it while it's empty. Desorption follows from that by detailed balance. “At once” marks a constant over kT/h, about 10¹³ s⁻¹, where this theory fails and no spread is given. A reaction's rate is how fast an unreacted site is converted for good, if that were its only reaction. A layer's group that leaves as a molecule counts as lost only once it's in the gas. Tunnelling, other conformers and a weakly bound molecule's free gliding are left out, so the spread isn't the whole error. These are single steps on an ideal face, and not rates of growth.", "celsius": [150, 250, 350, 450], "reactions": [{"equation": "BuPO₃H₂* → BuPO₃H₂", "note": "No path was found, so it has no rate."}]}, "notes_on_the_results": {"doubts": ["Every OH bridges two Zr, whereas half of those on the like face of HfO₂ are terminal, so the two differ in their sites as well as their cation.", "The step BuPO₃H₂* → BuPO₃H₂ uses up a cell's 6 remaining acidic H, so by itself it can take at most 3 of its 6 molecules, and only thins the layer."]}, "run_times": ["r²SCAN+rVV10 relaxation, with the learned potential PET-MAD choosing the steps, 2 runs (203 to 222 atoms): 97 to 281 s each on 16 vCPUs (AMD EPYC, Intel Xeon).", "r²SCAN+rVV10 single point, with a search for lower electronic states, 4 runs (203 to 222 atoms): 132 to 238 s each on 16 vCPUs (AMD EPYC, Intel Xeon).", "search for the step's paths with the learned potential PET-MAD and D3(BJ), 2 runs (222 atoms): 6,677 to 16,547 s each on 32 vCPUs (AMD EPYC).", "r²SCAN+rVV10 search for saddles and their ends in the DFT code, with the learned potential PET-MAD choosing the steps (222 atoms): 2,908 s on 16 vCPUs (AMD EPYC).", "search for the lowest product with the learned potential PET-MAD and D3(BJ) (222 atoms): 555 s on 32 vCPUs (Intel Xeon).", "r²SCAN+rVV10 relaxation of a molecule in the DFT code, with the learned potential PET-MAD choosing the steps (19 atoms): 98 s on 8 vCPUs (Intel Xeon).", "r²SCAN+rVV10 single point of a molecule in the DFT code, with a search for lower electronic states (19 atoms): 94 s on 8 vCPUs (Intel Xeon).", "r²SCAN+rVV10 search near a path's top in the DFT code, with the learned potential PET-MAD choosing the steps (222 atoms): 925 s on 16 vCPUs (Intel Xeon).", "rev-vdW-DF2 single point of a molecule in the DFT code, with a search for lower electronic states (19 atoms): 87 s on 8 vCPUs (Intel Xeon).", "optB88-vdW single point of a molecule in the DFT code, with a search for lower electronic states (19 atoms): 88 s on 8 vCPUs (Intel Xeon).", "HSE06-D3(BJ) single point of a molecule in the DFT code, with a search for lower electronic states (19 atoms): 62 s on 16 vCPUs (Intel Xeon).", "ωB97M-V single point of a molecule in the DFT code, with a search for lower electronic states (19 atoms): 168 s on 16 vCPUs (Intel Xeon).", "rev-vdW-DF2 single point, with a search for lower electronic states, 2 runs (203 to 222 atoms): 97 to 119 s each on 16 vCPUs (AMD EPYC, Intel Xeon).", "optB88-vdW single point, with a search for lower electronic states, 2 runs (203 to 222 atoms): 95 to 279 s each on 16 vCPUs (AMD EPYC, Intel Xeon).", "HSE06-D3(BJ) single point, with a search for lower electronic states, 2 runs (203 to 222 atoms): 999 to 1,575 s each on 16 vCPUs (Intel Xeon).", "ωB97M-V single point, with a search for lower electronic states, 2 runs (203 to 222 atoms): 2,273 to 3,640 s each on 16 vCPUs (AMD EPYC, Intel Xeon).", "r²SCAN+rVV10 force constants by finite differences in the DFT code (19 atoms): 484 s on 8 vCPUs (AMD EPYC).", "r²SCAN+rVV10 force constants by finite differences in the DFT code, 2 runs (222 atoms): 963 to 2,682 s each on 16 vCPUs (AMD EPYC, Intel Xeon)."]}